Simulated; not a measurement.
{"formula": "C14H18N4", "space_group": "Pc", "property": "relaxed structure and formation energy", "method": {"name": "r²SCAN+rVV10", "program": "dft", "known_error": "On molecular and organic crystals with hydrogen in our tests, none with a Hubbard U, it put 14 formation energies 0.1 eV per atom below their measured enthalpies, and made volumes 5% too small, on average. Its competing phases and elements may have used any of our builds. Put on one zero, their energies agreed within 0.13 meV per atom in nine of ten, but about one magnetic run in fifty ended in another state."}, "notes": ["The hull is built from a list of measured and predicted phases of these elements, in the same method. Most of those were relaxed by a learned potential and then loosely by DFT, which in a few left the potential's cell as it was.", "The formation energy leaves out zero-point energy, which matters with so much hydrogen, and in our tests those of compounds rich in N–H bonds lay 0.06 to 0.19 eV per atom below their measured enthalpies.", "The cohesive energy is relative to free atoms, and not to free molecules.", "An organic compound can lie far above the hull and still keep, since its bonds change only over high barriers.", "The groups are judged by their atoms' distances, and leave out bonds to metals.", "A label such as C1 counts that element's sites, in the structure's order.", "The formation energy is relative to graphite, H₂ molecules and N₂ molecules.", "Our list of phases has no other structure of this formula, so none was compared.", "In a crystal of molecules, the gap in r²SCAN+rVV10 was typically 35 to 45% narrower than by G₀W₀ in our tests."], "values": {"formation_energy_eV_per_atom": -0.03, "energy_above_hull_meV_per_atom": 186, "cohesive_energy_eV_per_atom": 4.73, "band_gap_eV": 2.85, "gap_is_direct": false, "least_direct_gap_eV": 2.91, "density_g_per_cm3": 1.32, "volume_Å3_per_atom": 8.48, "magnetic_order": "none", "covalent_groups_of_non_metals_per_formula_unit": {"C14H18N4": 1}, "dimensions_of_bonding": 0, "is_polar": true, "nearest_neighbours_Å": {"H–N": 1.03, "C–H": 1.08, "C–N": 1.29, "N–N": 1.37, "C–C": 1.38}, "neighbours": {"C1 and C3": "3 C at 1.38 to 1.44 Å", "C2, C5, C7 and C8": "1 H at 1.08 to 1.09 Å and 2 C at 1.39 to 1.40 Å (C–C–C 118 to 121°)", "C4 and C14": "1 H at 1.08 to 1.09 Å, 1 N at 1.29 to 1.37 Å and 1 C at 1.38 to 1.44 Å (N–C–C 111 to 122°)", "C6": "1 N at 1.38 Å and 2 C at 1.39 and 1.42 Å", "C9": "3 H (2 at 1.09 and 1 at 1.10 Å) and 1 N at 1.46 Å", "C10, C11, C12 and C13": "2 H at 1.09 to 1.10 Å (107 to 109° apart), 1 N at 1.46 Å and 1 C at 1.51 to 1.52 Å (N–C–C 110 to 112°)", "H1, H2, H4, H5, H6, H7, H8, H9, H10, H11, H12, H13, H14, H15, H16, H17 and H18": "1 C at 1.08 to 1.10 Å", "H3": "1 N at 1.03 Å, facing 1 N at 1.92 Å (N–H···N 153°)", "N1": "1 H at 1.03 Å and 2 C at 1.37 and 1.38 Å (C–N–C 109°)", "N2": "3 C at 1.46 Å", "N3": "1 N at 1.37 Å and 2 C at 1.46 Å", "N4": "1 C at 1.29 Å and 1 N at 1.37 Å (C–N–N 120°)"}, "lowest_mixture_of_other_formulas": [{"formula": "NH3", "space_group": "P2_13", "share_of_atoms": 0.444, "formation_energy_eV_per_atom": -0.365, "structure_is_from": "the Materials Project"}, {"formula": "C", "share_of_atoms": 0.347}, {"formula": "CH4", "space_group": "I-43m", "share_of_atoms": 0.208, "formation_energy_eV_per_atom": -0.258, "structure_is_from": "the Materials Project"}], "energy_above_that_mixture_meV_per_atom": 186}, "structure": {"cell": {"a": 7.336, "b": 6.477, "c": 13.686, "beta": 110.19}, "sites": [["C", "2a", 0, 0.0209, 0], ["C", "2a", 0.0529, 0.2519, 0.6478], ["C", "2a", 0.0689, 0.0608, 0.6042], ["C", "2a", 0.0687, 0.2215, 0.0081], ["C", "2a", 0.143, 0.2807, 0.7541], ["C", "2a", 0.1775, 0.0987, 0.17], ["C", "2a", 0.2501, 0.1212, 0.8177], ["C", "2a", 0.2683, 0.0704, 0.2768], ["C", "2a", 0.4302, 0.3474, 0.5226], ["C", "2a", 0.5902, 0.3371, 0.7085], ["C", "2a", 0.6275, 0.369, 0.112], ["C", "2a", 0.6466, 0.465, 0.8069], ["C", "2a", 0.6978, 0.2388, 0.2102], ["C", "2a", 0.8962, 0.0791, 0.4028], ["H", "2a", 0.0509, 0.3351, 0.9477], ["H", "2a", 0.128, 0.4285, 0.788], ["H", "2a", 0.2724, 0.3887, 0.1282], ["H", "2a", 0.3185, 0.1464, 0.9007], ["H", "2a", 0.3509, 0.1929, 0.3263], ["H", "2a", 0.3289, 0.2278, 0.5276], ["H", "2a", 0.3552, 0.4486, 0.4571], ["H", "2a", 0.489, 0.2164, 0.7123], ["H", "2a", 0.5138, 0.4737, 0.3167], ["H", "2a", 0.5536, 0.275, 0.5071], ["H", "2a", 0.5524, 0.2683, 0.0462], ["H", "2a", 0.5795, 0.1412, 0.2168], ["H", "2a", 0.7202, 0.2637, 0.7007], ["H", "2a", 0.7208, 0.3709, 0.8753], ["H", "2a", 0.7531, 0.4356, 0.0968], ["H", "2a", 0.8119, 0.1368, 0.2037], ["H", "2a", 0.8659, -0.0178, 0.3338], ["H", "2a", 0.9726, 0.3749, 0.598], ["N", "2a", 0.1725, 0.2693, 0.1094], ["N", "2a", 0.4941, 0.468, 0.6184], ["N", "2a", 0.7766, 0.3676, 0.3025], ["N", "2a", 0.8542, 0.2734, 0.3979]], "relaxed_in": "r²SCAN+rVV10", "before_relaxation": {"source": "a measured one from the Crystallography Open Database", "space_group": "Pc", "cell": {"a": 7.563, "b": 6.559, "c": 14.046, "beta": 111.94}, "sites": [["C", "2a", 0, 0.0158, 0], ["C", "2a", 0.0481, 0.2494, 0.6463], ["C", "2a", 0.0665, 0.0622, 0.6031], ["C", "2a", 0.0686, 0.2142, 0.0072], ["C", "2a", 0.1353, 0.2757, 0.7512], ["C", "2a", 0.1733, 0.0953, 0.1682], ["C", "2a", 0.2419, 0.1176, 0.8145], ["C", "2a", 0.2611, 0.0701, 0.2739], ["C", "2a", 0.4245, 0.3483, 0.5266], ["C", "2a", 0.5854, 0.3414, 0.7111], ["C", "2a", 0.6247, 0.3721, 0.1158], ["C", "2a", 0.6465, 0.4695, 0.8075], ["C", "2a", 0.6965, 0.2427, 0.2117], ["C", "2a", 0.8988, 0.0839, 0.403], ["H", "2a", 0.0484, 0.3033, 0.9508], ["H", "2a", 0.1233, 0.4023, 0.7811], ["H", "2a", 0.2241, 0.3803, 0.1308], ["H", "2a", 0.3018, 0.1398, 0.8863], ["H", "2a", 0.3315, 0.1776, 0.3167], ["H", "2a", 0.3355, 0.2437, 0.5312], ["H", "2a", 0.3599, 0.4372, 0.4677], ["H", "2a", 0.4971, 0.2332, 0.7149], ["H", "2a", 0.533, 0.4678, 0.3147], ["H", "2a", 0.5339, 0.2827, 0.5179], ["H", "2a", 0.5606, 0.2834, 0.0557], ["H", "2a", 0.5899, 0.1615, 0.2167], ["H", "2a", 0.6984, 0.2752, 0.705], ["H", "2a", 0.7096, 0.3819, 0.8681], ["H", "2a", 0.7346, 0.4379, 0.1061], ["H", "2a", 0.7947, 0.147, 0.2078], ["H", "2a", 0.8641, 0.0075, 0.3412], ["H", "2a", 0.9765, 0.3569, 0.6041], ["N", "2a", 0.1699, 0.2619, 0.1081], ["N", "2a", 0.4906, 0.4698, 0.6208], ["N", "2a", 0.7777, 0.3708, 0.3029], ["N", "2a", 0.8548, 0.2746, 0.3986]]}}, "measured": ["Measured at 173 K: a = 7.563 Å, b = 6.559 Å, c = 14.046 Å and β = 111.94° (Kavitha et al., Acta Crystallographica E, 2013; COD 2238741). The relaxed volume is 5.6% smaller. In the measured cell, the relaxed fractional coordinates put every atom but H within 0.07 Å of its measured place, and every H within 0.37 Å. A measured place of H is often rough, above all where it was found with X-rays, which hardly see H and put it too near the atom that it is bonded to."], "notes_on_the_results": {"notes": ["DFT reaches this structure both by itself and after a learned potential has taken the relaxation's first steps. No distortion of lower symmetry was looked for, except any that an order of spins or orbitals brings, so the crystal may be unstable against one.", "Its volume ends 6% smaller than in the measured structure from which it began. The calculation leaves out thermal and zero-point expansion.", "The strongest bonds, judged by their lengths, form separate C₁₄H₁₈N₄ groups, and the shortest contact between those is H–N at 1.92 Å. Between atoms other than H it is N–N at 2.88 Å.", "No moments survive from a start with parallel spins.", "The band gap is indirect, from the zone-boundary point k = (0.5, 0, 0) to the zone-boundary point k = (0.5, 0.5, 0). The least direct gap lies at a point near k = (0.5, 0.27, 0). Here k is in the reciprocal axes of the conventional cell."]}, "run_times": {"relaxation_and_ground_state": ["The learned potential PET-MAD, first guess at the structure, which DFT may not use (72 atoms): 76 s on 4 vCPUs (AMD EPYC).", "r²SCAN+rVV10 single point, 2 runs (72 atoms, 18 k-points, spin-polarised): 14 to 19 s each on 16 vCPUs (AMD EPYC).", "r²SCAN+rVV10 relaxation, 4 runs (72 atoms): from 17 s (12 k-points, 10 steps) to 47 s (18 k-points, 13 steps) on 16 vCPUs, summing to 1.9 min.", "r²SCAN+rVV10 single point with band energies, 2 runs (72 atoms, 18 k-points): 39 s (bands at 64 k-points) and 56 s (bands at 59 k-points) on 16 vCPUs.", "Together these used 70 vCPU-minutes."]}}